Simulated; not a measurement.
{"formula": "YMg2", "space_group": "P6_3/mmc", "property": "orbital make-up of the electronic states", "method": {"name": "r²SCAN, with Löwdin's projections of the states", "program": "our DFT code", "known_error": "In our tests on 61 crystals, our DFT code and VASP agreed within 0.05 eV on a centre and 1 point on a share nine times in ten, but another choice of orbitals often changes a share by 10 to 60% of itself, and typically moves a centre by 0.1 eV, or by 0.3 for an early metal's d and 0.7 for a metal's p."}, "notes": ["Our DFT code projects the states on free atoms' orbitals, made orthogonal by Löwdin's method, and our own script averages over energy, so counts and shares are approximate.", "A shell's centre is the mean energy of the middle 80% of its filled states, over all its element's atoms, and its marks are the means around their 10% and 90% points. Its count includes its share of the bonds, so a formally empty shell has one too.", "Energies are from the Fermi level, and states are counted down to −17 eV. A shell may have gaps between its marks, so its centre is a mean and needn't be a level. Weight in a distant band can pull a mark far out, and the centre too.", "Densities of states are of both spins, and are converged to about 5%, except beside narrow peaks and in dips. Those at the Fermi level are averaged over about 0.1 eV, so beside a steep edge they take in its tail.", "The rest of the states lies in shells that aren't named, such as most elements' outer s, or in no orbital, as between the atoms. Most metals' empty p shells aren't projected on, so their neighbours' counts and shares take in part of that weight.", "The d shell of Y is wide enough to take in part of the neighbours' states, so its weight in the filled states and at the Fermi level can be too high."], "values": {"filled_shells": {"Y 4d": {"electrons_per_atom": 2.4, "centre_eV": -1.12, "lower_mark_eV": -3.1, "upper_mark_eV": -0.1}}, "states_at_the_fermi_level_per_eV_per_atom": 0.9, "mean_states_per_eV_per_atom_in_ranges_from_the_fermi_level": {"−1.5 to 0 eV": 0.67, "−0.3 to 0 eV": 0.86, "0 to 0.3 eV": 1.04, "0 to 1.5 eV": 0.72}, "shares_at_the_fermi_level_percent": {"Y 4d": 65, "the rest": 35}, "states_at_the_fermi_level_per_eV_per_atom_of_its_element": {"Y 4d": 1.76}}, "structure": {"cell": {"a": 6.051, "c": 9.866}, "sites": [["Y", "4f", "1/3", "2/3", 0.0652], ["Mg", "2a", 0, 0, 0], ["Mg", "6h", 0.8291, 0.6582, 0.25]], "relaxed_in": "r²SCAN", "starting_structure": "a measured one from the Crystallography Open Database"}, "ground_state": {"method": "r²SCAN", "program": "our DFT code", "energy_above_hull_meV_per_atom": 0, "magnetic_order": "none"}, "notes_on_the_results": {"notes": ["Within 1.5 eV of the Fermi level the density of states, per eV and atom and averaged over about 0.1 eV, is highest (1.26) at +0.45 eV. It stays above half of that from −0.72 to +0.83 eV. Within 1.5 eV of the Fermi level it is lowest (0.19) at +1.20 eV."]}, "run_times": {"this_property": ["Our DFT code, r²SCAN single point with density of states (12 atoms, 196 k-points, 1,183-point k-mesh for the density of states): 13 s on 16 vCPUs (Intel Xeon)."]}}